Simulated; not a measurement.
{"reaction": "[Mo(H₂O)₆]³⁺ + C₂H₆O₇P₂²⁻ ⇌ [Mo(C₂H₆O₇P₂)(H₂O)₄]⁺ + 2 H₂O", "what": "Binding of C₂H₆O₇P₂²⁻, to give Mo(III) with 1 × 1-hydroxyethane-1,1-diphosphonate, at a net charge of +1", "ligand": {"name": "1-hydroxyethane-1,1-diphosphonate", "as_a_neutral_molecule": "C₂H₈O₇P₂", "SMILES_without_its_movable_protons,_and_with_its_donors_numbered": "[O-:1]P([O-:2])(=[O:3])C(C)([O-:7])P([O-:4])([O-:5])=[O:6]"}, "about": "An equilibrium in water at 25 °C and infinite dilution, of the sort that decides what wet etches, cleans and polishes dissolve and keep in solution. A complex here has one central atom, and is given in its lowest form found, with whatever number of bound waters that has. Ions and ligands are crossed to fill series, so many of these species would really precipitate, polymerise or react further, or form too slowly to be seen, and none of that is considered.", "series": ["Binding of C₂H₆O₇P₂²⁻, to give M(III) with 1 × 1-hydroxyethane-1,1-diphosphonate, at a net charge of +1", "Binding of L, with a charge of −2, to give Mo(III) with 1 × L, at a net charge of +1", "Binding of C₂H₆O₇P₂²⁻, to give Mo(III) with n × 1-hydroxyethane-1,1-diphosphonate, at a net charge of +3 − 2n"], "method": {"solvent": "There are two models of the water, both inside a continuum. The fuller one gives each solute 12 explicit outer waters, beyond any that are bound to its centre. The other has no outer waters. The continuum has no hydrogen bonds, and hydrates small or highly charged ions too weakly, so without outer waters a reaction that neutralises charge is often too favourable by many powers of ten.", "structures": "The learned potential OrbMol-v2, with a cheap continuum and corrections from DFT, searched the number of bound waters, the donors, the protons' places, the shape and the conformation. The lowest forms were then relaxed in B3LYP-D4 by PySCF, in C-PCM water with SMD's radii, with def2-SVP on H to F, def2-TZVP on heavier atoms (less the main groups' f functions), and diffuse functions on N, chalcogens and halogens. They were ranked by their free energy in ωB97M-V, the main method, less 8 kJ/mol for each bound water, which is our estimate of its gain from outer waters. The lowest was given outer waters, as were any close second and any likely form with one or two more bound waters, which may last only among outer ones. The lowest of those was then taken, by that method and the potential's vibrations, or by DFT's own where those were in doubt. It's used in every method. The model with no outer waters uses the form from which that cluster was begun, which needn't be its own lowest. Except under its clusters, a species is described below as it is with no outer waters.", "outer_waters": "The learned potential searched about 250 arrangements of the outer waters on that form, and B3LYP-D4 relaxed the whole of the likeliest cluster in which the solute keeps its protons and ligands. Its vibrations are from one-sided differences of DFT's forces, less the potential's estimate of their anharmonic error. A solute X has the chemical potential of X(H₂O)₁₂, less that of (H₂O)₁₂ at a twelfth of the liquid's concentration. One minimum so stands for the liquid's many arrangements. Bound waters may come off as it relaxes, which leaves more than 12 outer ones, and those further ones are subtracted at water's own chemical potential. The solute's conformation isn't searched again among the waters, so it may keep an inner hydrogen bond that they would really open. A free ligand, or an ion with only water's ligands, usually has the mean of two or three independent searches. Any CCSD(T) value with outer waters is ωB97M-V's, plus what CCSD(T) changes in the reaction without them, in which each proton is for this counted as H₃O⁺ less H₂O. There is none if a species has another form among the waters.", "free_energies": "All methods share the terms for nuclear motion: a rigid rotor with B3LYP-D4's unscaled harmonic vibrations, from differences of its forces, with Grimme's free-rotor entropy for modes under about 100 cm⁻¹. Small imaginary wavenumbers, which waters' nearly free turns often give, count as real. The terms include the spin's multiplicity and the symmetry number, which for a complex and its clusters is that of its donors on the nearest ideal polyhedron, halved if it's chiral and its ligand isn't. A linear complex has the whole molecule's, if that is larger. Other forms, conformers and orbital degeneracy aren't counted. Solutes are at 1 mol/L, and water is the pure liquid.", "stand_ins": "So it searched again, with a closed-shell element standing in for the centre, for the outer waters of [Mo(H₂O)₆]³⁺, and for the outer waters of [Mo(C₂H₆O₇P₂)(H₂O)₄]⁺. DFT relaxed both results with the real element, and the second was taken if it was clearly lower or a new form.", "open_forms": "Where one of the free ligand's lowest forms was closed by a hydrogen bond from an acidic OH, its open conformers were searched too, and the lowest was also given outer waters, unless it lay far higher.", "energies": "Final energies are single points by PySCF, in the def2-TZVPD basis with density fitting, in SMD's continuum of water at 25 °C, with SMD18's radii for Br and I and at least 2 Å for each metal. Elements past Kr have def2's scalar-relativistic core potentials, and there is no other relativity, no spin–orbit coupling and no counterpoise correction. The second continuum is C-PCM, with 1.2 times the van der Waals radii (1.32 Å for H, and at least 2.4 Å for metals) and no surface tensions. The values in a vacuum are on the same structures. There most ions with two or more negative charges don't bind their last electrons, which only the basis holds in. Open shells are unrestricted. Several fillings of the centre's open shell were tried where its levels lie close. ", "water": "With outer waters, a water molecule's chemical potential is the step from (H₂O)₁₂ to (H₂O)₁₃, by the means of about 16 searches of each. Without them, it's that of one molecule in the continuum, at 55.34 mol/L.", "properties": "Charges, spins and Wiberg's bond orders are of ωB97M-V's orbitals in SMD, in intrinsic atomic orbitals that are built on the free atoms' Hartree–Fock orbitals. The frontier levels are that calculation's too, where the lowest empty one is often a diffuse state, and the dipole is about the centre of mass.", "tests": "Of 464 species that were searched again with twice the starts, 13 came out over 14 kJ/mol lower with outer waters, which is 2.5 powers of ten in a constant, and 13 as much higher. The largest fall was 25 kJ/mol. Of 925 searches of outer waters on ions that had several, 1 ended over 25 kJ/mol above their middle one, or the lower of two. Such a stray is left out, but wouldn't be noticed in a complex with a ligand, which nearly always has only one. In 189 reactions with no outer waters, ωB97M-V/def2-QZVPPD was 2.9 kJ/mol from the main method on average (4.2% of their free energies' mean size). In 189 reactions with no outer waters, ωB97M-V by Psi4 was 0.9 kJ/mol from the main method on average (1.3% of their free energies' mean size).", "runs": "The runs below include those on rival forms, whose warnings needn't apply to the forms that are used."}, "results": [{"model": "with 12 outer waters", "equation": "[Mo(H₂O)₆]³⁺ + C₂H₆O₇P₂²⁻ ⇌ [Mo(C₂H₆O₇P₂)(H₂O)₄]⁺ + 2 H₂O", "known_error": "Against 553 binding constants that were measured, or follow from measured constants, ωB97M-V's values with 12 outer waters were 2.5 powers of ten off on average (50% of their mean size), with a mean error of +1.8. The other methods' average misses were: PBE0-D3(BJ) 3.3, r²SCAN-D4 2.9, CCSD(T) 2.5 (on 131). Between like-charged cases that differ only in the ion or the ligand, the 2741 changes were off by 67% of their measured mean size, and 92% of the 1754 of a power of ten or more had the right sign. Within one oxidation state, the 2708 changes were off by 67% of their measured mean size, and 92% of the 1736 of a power of ten or more had the right sign. The check of ωB97M-V, whose marks were 2 powers of ten, 50% and 85%, was missed. For the 172 with a ligand that we class, like this one, as binding by two donors, the mean error was +2.3, with a standard deviation of 1.8. For the 22 with this case's charges, the mean error was +1.6, with a standard deviation of 1.7. For the 5 with this ligand, the mean error was +2.5, with a standard deviation of 1.8. Too few have this ion to give an error for those.", "scatter": "Independent searches of one solute's outer waters scatter by about 6 kJ/mol, which here is a standard deviation of about 1.3 in the value.", "log₁₀ K of binding": {"ωB97M-V": 8.4, "PBE0-D3(BJ)": 9.5, "r²SCAN-D4": 9.2}, "agreement": "The 3 methods agree in sign, and span 1.1, or 13% of ωB97M-V's value. They share the structures and the model of the water, whose errors aren't in that spread."}, {"model": "with no outer waters", "equation": "[Mo(H₂O)₆]³⁺ + C₂H₆O₇P₂²⁻ ⇌ [Mo(C₂H₆O₇P₂)(H₂O)₄]⁺ + 2 H₂O", "known_error": "Against 553 binding constants that were measured, or follow from measured constants, ωB97M-V's values with no outer waters were 9.3 powers of ten off on average (185% of their mean size), with a mean error of +9.3. The other methods' average misses were: PBE0-D3(BJ) 10.0, r²SCAN-D4 10.1, LC-ωPBE-D3(BJ) 10.4, CCSD(T) 9.1 (on 188). Between like-charged cases that differ only in the ion or the ligand, the 2741 changes were off by 121% of their measured mean size, and 93% of the 1754 of a power of ten or more had the right sign. Within one oxidation state, the 2708 changes were off by 120% of their measured mean size, and 93% of the 1736 of a power of ten or more had the right sign. The check of ωB97M-V, whose marks were 2 powers of ten, 50% and 85%, was missed. For the 172 with a ligand that we class, like this one, as binding by two donors, the mean error was +9.8, with a standard deviation of 4.6. For the 22 with this case's charges, the mean error was +14.4, with a standard deviation of 6.3. For the 5 with this ligand, the mean error was +17.5, with a standard deviation of 4.3. Too few have this ion to give an error for those.", "log₁₀ K of binding": {"ωB97M-V": 22.6, "PBE0-D3(BJ)": 23.9, "r²SCAN-D4": 23.6, "LC-ωPBE-D3(BJ)": 23.0}, "agreement": "The 4 methods agree in sign, and span 1.3, or 6% of ωB97M-V's value. They share the structures and the model of the water, whose errors aren't in that spread.", "in_another_continuum": {"ωB97M-V in C-PCM": 37.5}}], "free_energy's_parts_kJ_per_mol": {"ωB97M-V energy in a vacuum": -2461.6, "ωB97M-V SMD solvation": 2331.4, "B3LYP-D4 nuclear motion, with spin and symmetry": 1.0, "total with no outer waters": -129.2, "ωB97M-V change to the model with outer waters": 81.5, "total with 12 outer waters": -47.7}, "species": [{"species": "[Mo(H₂O)₆]³⁺", "spin": "quartet", "spins_tried": ["quartet"], "ωB97M-V_⟨S²⟩": 3.757, "coordination_number": 6, "shape": "octahedral", "bonds_to_the_centre": [{"donor": "H₂O", "B3LYP-D4_lengths_Å": [2.133, 2.134, 2.134, 2.136, 2.136, 2.136], "ωB97M-V_bond_orders": [0.38, 0.38, 0.38, 0.38, 0.38, 0.38]}], "ωB97M-V_charges_e": {"Mo": 1.62, "H₂O, on average": 0.23}, "ωB97M-V_spin_on_the_centre": 2.89, "most_positive_proton": {"on": "O", "ωB97M-V_charge_e": 0.454, "B3LYP-D4_bond_length_Å": 0.974}, "ωB97M-V_levels_eV": {"highest filled": -9.803, "lowest empty": 0.199}, "ωB97M-V_dipole_D": 5.13, "ωB97M-V_SMD_solvation_energy_kJ_per_mol": -1944.8, "B3LYP-D4_zero_point_energy_kJ_per_mol": 392.1, "symmetry_number": 24, "searched": {"relaxations by the learned potential": 264, "constitutions ranked by DFT": 4, "forms that DFT began to relax": 4}, "its_clusters_with_outer_waters": [{"hydrogen_bonds_given_to_the_outer_waters": 12, "hydrogen_bonds_taken_from_them": 3, "ωB97M-V_charge_on_them_e": 0.94, "B3LYP-D4_bonds_to_the_centre_Å": {"H₂O": [2.128, 2.128, 2.134, 2.15, 2.156, 2.162]}, "ωB97M-V_chemical_potential_less_that_with_no_outer_waters_kJ_per_mol": -83.3}, {"hydrogen_bonds_given_to_the_outer_waters": 12, "hydrogen_bonds_taken_from_them": 3, "ωB97M-V_charge_on_them_e": 0.89, "B3LYP-D4_bonds_to_the_centre_Å": {"H₂O": [2.122, 2.141, 2.144, 2.147, 2.154, 2.155]}, "ωB97M-V_chemical_potential_less_that_with_no_outer_waters_kJ_per_mol": -73.2}, {"hydrogen_bonds_given_to_the_outer_waters": 12, "hydrogen_bonds_taken_from_them": 3, "ωB97M-V_charge_on_them_e": 0.94, "B3LYP-D4_bonds_to_the_centre_Å": {"H₂O": [2.114, 2.132, 2.141, 2.143, 2.169, 2.171]}, "ωB97M-V_chemical_potential_less_that_with_no_outer_waters_kJ_per_mol": -76.7}]}, {"species": "C₂H₆O₇P₂²⁻", "spin": "singlet", "the_ligands'_movable_protons_are_on": {"phosphoryl O": 2, "alcohol O": 1}, "most_positive_proton": {"on": "O", "ωB97M-V_charge_e": 0.421, "B3LYP-D4_bond_length_Å": 0.972}, "ωB97M-V_most_negative_donor's_charge_e": -1.14, "ωB97M-V_levels_eV": {"highest filled": -9.209, "lowest empty": 0.97}, "ωB97M-V_dipole_D": 12.96, "ωB97M-V_SMD_solvation_energy_kJ_per_mol": -886.7, "B3LYP-D4_zero_point_energy_kJ_per_mol": 276.3, "symmetry_number": 1, "searched": {"relaxations by the learned potential": 528, "constitutions ranked by DFT": 3, "forms that DFT began to relax": 5}, "other_forms": [{"form": "C₂H₆O₇P₂²⁻", "spin": "singlet", "the_ligands'_movable_protons_are_on": {"phosphoryl O": 2, "alcohol O": 1}, "conformation": "closed by a hydrogen bond from an acidic OH to another of its oxygens", "free_energy_above_it_with_no_outer_waters_kJ_per_mol": {"ωB97M-V": -16.5, "PBE0-D3(BJ)": -21.4, "r²SCAN-D4": -20.1, "LC-ωPBE-D3(BJ)": -18.7}}], "forms_compared_with_outer_waters": {"about": "Each is from its own search, and as DFT left it. Their free energies are by ωB97M-V and the learned potential's vibrations, and are unsure by about 10 kJ/mol. ", "forms": [{"form": "C₂H₆O₇P₂²⁻", "spin": "singlet", "the_ligands'_movable_protons_are_on": {"phosphoryl O": 2, "alcohol O": 1}, "free_energy_kJ_per_mol": 0}, {"form": "C₂H₆O₇P₂²⁻", "spin": "singlet", "the_ligands'_movable_protons_are_on": {"phosphoryl O": 2, "alcohol O": 1}, "conformation": "closed by a hydrogen bond from an acidic OH to another of its oxygens", "free_energy_kJ_per_mol": 5}]}, "its_clusters_with_outer_waters": [{"hydrogen_bonds_given_to_the_outer_waters": 3, "hydrogen_bonds_taken_from_them": 12, "ωB97M-V_charge_on_them_e": -0.51, "ωB97M-V_chemical_potential_less_that_with_no_outer_waters_kJ_per_mol": -48.8}, {"hydrogen_bonds_given_to_the_outer_waters": 3, "hydrogen_bonds_taken_from_them": 10, "ωB97M-V_charge_on_them_e": -0.44, "ωB97M-V_chemical_potential_less_that_with_no_outer_waters_kJ_per_mol": -50.6}, {"hydrogen_bonds_given_to_the_outer_waters": 2, "hydrogen_bonds_taken_from_them": 11, "ωB97M-V_charge_on_them_e": -0.51, "ωB97M-V_chemical_potential_less_that_with_no_outer_waters_kJ_per_mol": -40.6}]}, {"species": "[Mo(C₂H₆O₇P₂)(H₂O)₄]⁺", "spin": "quartet", "spins_tried": ["quartet"], "ωB97M-V_⟨S²⟩": 3.757, "coordination_number": 6, "shape": "octahedral", "opposite_each_other": ["H₂O and H₂O", "H₂O and phosphoryl O of C₂H₆O₇P₂", "H₂O and phosphoryl O of C₂H₆O₇P₂"], "bonds_to_the_centre": [{"donor": "phosphoryl O of C₂H₆O₇P₂", "B3LYP-D4_lengths_Å": [2.082, 2.09], "ωB97M-V_bond_orders": [0.48, 0.46]}, {"donor": "H₂O", "B3LYP-D4_lengths_Å": [2.148, 2.154, 2.17, 2.17], "ωB97M-V_bond_orders": [0.37, 0.36, 0.33, 0.33]}], "ωB97M-V_charges_e": {"Mo": 1.51, "C₂H₆O₇P₂": -1.19, "H₂O, on average": 0.17}, "ωB97M-V_spin_on_the_centre": 2.85, "the_ligands'_movable_protons_are_on": {"phosphoryl O": 2, "alcohol O": 1}, "most_positive_proton": {"on": "O", "ωB97M-V_charge_e": 0.448, "B3LYP-D4_bond_length_Å": 0.973}, "ωB97M-V_levels_eV": {"highest filled": -8.845, "lowest empty": 0.464}, "ωB97M-V_dipole_D": 22.87, "ωB97M-V_SMD_solvation_energy_kJ_per_mol": -438.5, "B3LYP-D4_zero_point_energy_kJ_per_mol": 548.2, "symmetry_number": 2, "searched": {"relaxations by the learned potential": 308, "constitutions ranked by DFT": 32, "forms that DFT began to relax": 9}, "B3LYP-D4_harmonic_wavenumbers_cm⁻¹": "32 82 96 106 113 115 119 130 143 154 162 168 184 193 207 216 219 238 243 249 260 281 298 325 328 357 376 380 383 388 395 408 422 428 432 446 454 461 500 508 550 556 626 648 676 683 691 788 852 873 930 948 960 963 977 992 1021 1069 1114 1131 1152 1170 1323 1389 1436 1450 1583 1586 1589 1594 3048 3073 3136 3154 3177 3720 3722 3727 3730 3731 3764 3766 3793 3794", "B3LYP-D4_atoms_Å": "Mo 0.000 0.000 0.000; O -1.107 -1.761 -0.093; P -0.912 -2.911 0.920; O 0.528 -3.288 1.107; O -1.815 -4.134 0.453; C -1.738 -2.426 2.518; C -1.131 -3.228 3.669; O -3.133 -2.713 2.471; P -1.533 -0.588 2.742; O -0.212 -0.175 2.072; O -2.758 0.091 2.215; O -1.419 -0.285 4.298; H -0.069 -2.984 3.804; H -1.220 -4.305 3.466; H -1.672 -2.999 4.598; O 0.192 0.124 -2.158; O 1.107 1.858 0.176; O 1.773 -1.211 0.077; O -1.859 1.085 -0.087; H -1.422 -4.684 -0.249; H -3.586 -2.029 1.950; H -0.584 -0.539 4.730; H 1.044 -0.132 -2.552; H -0.072 0.954 -2.592; H 1.428 2.095 1.063; H 1.849 2.011 -0.435; H 2.515 -0.855 0.595; H 1.512 -2.088 0.495; H -2.389 0.859 0.732; H -1.795 2.054 -0.127", "its_clusters_with_outer_waters": [{"hydrogen_bonds_given_to_the_outer_waters": 9, "hydrogen_bonds_taken_from_them": 6, "ωB97M-V_charge_on_them_e": 0.54, "B3LYP-D4_bonds_to_the_centre_Å": {"phosphoryl O of C₂H₆O₇P₂": [2.101, 2.104], "H₂O": [2.143, 2.155, 2.156, 2.169]}, "ωB97M-V_chemical_potential_less_that_with_no_outer_waters_kJ_per_mol": -60.9}], "the_first_cluster's_B3LYP-D4_atoms_Å": "Mo 0.000 0.000 0.000; O -0.775 -1.872 -0.557; P -0.529 -3.130 0.305; O 0.907 -3.302 0.722; O -1.080 -4.321 -0.557; C -1.648 -3.028 1.795; C -1.218 -4.100 2.800; O -2.993 -3.312 1.429; P -1.553 -1.310 2.529; O -0.261 -0.652 1.983; O -2.780 -0.507 2.175; O -1.381 -1.548 4.065; H -0.215 -3.901 3.196; H -1.217 -5.086 2.313; H -1.930 -4.124 3.636; O 0.258 0.631 -2.032; O 0.780 1.906 0.679; O 1.960 -0.892 0.093; O -2.025 0.733 -0.088; H -0.825 -5.271 -0.264; H -3.291 -2.736 0.687; H -1.529 -0.780 4.736; H 1.207 0.616 -2.315; H -0.122 1.537 -2.239; H 0.993 1.833 1.657; H 1.635 2.171 0.233; H 2.580 -0.449 0.756; H 1.834 -1.839 0.363; H -2.515 0.341 0.684; H -2.097 1.708 -0.008; O -0.712 2.485 4.693; H -1.424 2.510 3.994; H -0.724 3.350 5.130; O 1.254 1.276 3.213; H 0.677 1.796 3.821; H 0.728 0.473 3.003; O 3.538 0.483 1.699; H 3.616 1.237 1.077; H 2.919 0.804 2.385; O 1.775 -5.758 1.510; H 2.627 -5.944 1.088; H 1.545 -4.834 1.241; O -3.600 -1.868 -0.879; H -3.995 -0.998 -0.719; H -2.644 -1.686 -0.983; O 2.927 0.332 -2.236; H 3.479 -0.025 -2.948; H 2.842 -0.374 -1.562; O -1.733 0.256 5.830; H -1.318 1.108 5.537; H -1.259 -0.005 6.635; O 3.165 2.354 -0.400; H 3.218 1.758 -1.183; H 3.498 3.219 -0.682; O -0.915 2.970 -2.427; H -1.163 3.238 -1.514; H -0.343 3.681 -2.754; O -0.404 -6.690 0.192; H 0.446 -6.495 0.671; H -0.156 -7.246 -0.563; O -1.498 3.391 0.319; H -0.577 3.138 0.552; H -1.601 4.334 0.518; O -2.622 2.278 2.823; H -2.697 1.315 2.646; H -2.299 2.664 1.985"}], "run_times": ["a search by a learned potential (OrbMol-v2, with a cheap continuum), with single points by B3LYP-D4 in C-PCM water in PySCF, 2 runs (3 to 19 atoms): 18 to 160 s each on 8 vCPUs (AMD EPYC).", "relaxation of the likeliest forms by B3LYP-D4 in C-PCM water, in PySCF, 3 runs (17 to 19 atoms): 205 to 290 s each on 8 vCPUs (AMD EPYC).", "a search by a learned potential (OrbMol-v2, with a cheap continuum), with single points and forces by B3LYP-D4 in C-PCM water in PySCF (19 atoms): 157 s on 8 vCPUs (AMD EPYC).", "relaxation of the likeliest forms by B3LYP-D4 in C-PCM water, in PySCF (3 atoms): 17 s on 4 vCPUs (AMD EPYC).", "vibrations by B3LYP-D4 in C-PCM water, in PySCF (3 atoms): 5 s on 4 vCPUs (AMD EPYC).", "def2-TZVPD single points in PySCF, in four functionals in SMD water, and in ωB97M-V also in C-PCM and a vacuum, 10 runs (3 to 19 atoms): 11 to 615 s each on 4 vCPUs (AMD EPYC, Intel Xeon).", "vibrations by B3LYP-D4 in C-PCM water, in PySCF, 3 runs (17 to 19 atoms): 240 to 328 s each on 16 vCPUs (AMD EPYC).", "a search of outer waters by a learned potential (OrbMol-v2, with a cheap continuum), 10 runs (53 to 66 atoms): 555 to 1,403 s each on 32 vCPUs (AMD EPYC, Intel Xeon).", "relaxation with outer waters by B3LYP-D4 in C-PCM water, in PySCF, 12 runs (53 to 55 atoms): 677 to 1,436 s each on 16 vCPUs (AMD EPYC, Intel Xeon).", "a search of outer waters by a learned potential (OrbMol-v2, with a cheap continuum), with a closed-shell stand-in for the centre, 4 runs (55 to 66 atoms): 1,571 to 2,264 s each on 32 vCPUs (AMD EPYC).", "vibrations with outer waters by B3LYP-D4 in C-PCM water, in PySCF, 22 runs (53 to 66 atoms): 1,429 to 6,756 s each on 32 vCPUs (AMD EPYC, Intel Xeon).", "def2-TZVPD single points in PySCF, in three functionals in SMD water, 3 runs (55 atoms): 1,225 to 1,323 s each on 16 vCPUs (AMD EPYC).", "a search by a learned potential (OrbMol-v2, with a cheap continuum), with single points by B3LYP-D4 in C-PCM water in PySCF (17 atoms): 123 s on 16 vCPUs (AMD EPYC).", "a search by a learned potential (OrbMol-v2, with a cheap continuum), with single points and forces by B3LYP-D4 in C-PCM water in PySCF, 2 runs (17 to 33 atoms): 117 to 2,049 s each on 16 vCPUs (AMD EPYC, Intel Xeon).", "def2-TZVPD single points in PySCF, in three functionals in SMD water, 6 runs (53 atoms): 619 to 843 s each on 32 vCPUs (AMD EPYC, Intel Xeon).", "relaxation of the likeliest forms by B3LYP-D4 in C-PCM water, in PySCF (33 atoms): 2,569 s on 16 vCPUs (AMD EPYC).", "def2-TZVPD single points in PySCF, in four functionals in SMD water, and in ωB97M-V also in C-PCM and a vacuum, 4 runs (30 to 33 atoms): 1,556 to 2,191 s each on 8 vCPUs (AMD EPYC, Intel Xeon).", "vibrations by B3LYP-D4 in C-PCM water, in PySCF (30 atoms): 1,600 s on 32 vCPUs (AMD EPYC).", "relaxation with outer waters by B3LYP-D4 in C-PCM water, in PySCF, 2 runs (66 atoms): 1,933 to 2,635 s each on 32 vCPUs (AMD EPYC).", "def2-TZVPD single points in PySCF, in three functionals in SMD water (66 atoms): 1,642 s on 60 vCPUs (Intel Xeon)."]}